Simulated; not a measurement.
{"formula": "PtSnO4", "space_group": "I4_1md", "property": "Pockels effect", "method": {"name": "r²SCAN perturbation theory for χ⁽²⁾, the Raman tensors, the Born charges and the vibrations at Γ, in a clamped cell at 0 K and at low optical frequency", "program": "The DFT code, with our own scripts for combining those by Veithen, Gonze and Ghosez's formula", "known_error": "In our tests on three crystals whose gaps in r²SCAN are under 1.5 eV, CdSe's r was 0.9 times the measured one, GaAs's 1.4 times, and CuCl's had the wrong sign."}, "notes": ["r is in Voigt's notation, with x, y and z along a, b and c. Symmetry gives the entries that aren't listed, and all change sign in the inverted crystal.", "Each largest value is over all polarisations of the light and directions of the field. The field's sense, which isn't given, is the one that makes r positive, and its parts' signs follow that.", "A field E changes the refractive index n by −n³rE/2.", "Where a cation has a lone pair, as Pb, Bi and Sn can, r²SCAN can greatly overstate the polar distortion, as it did in PbTiO₃ and Sn₂P₂S₆.", "The values leave out spin–orbit coupling.", "The remaining notes are on the crystal's structure and ground state.", "In our tests on compounds of Rh, Ir, Pd, Pt or Au with oxygen or a halogen, the gap in r²SCAN was typically 30 to 50% narrower than HSE06's, which may itself be too wide."], "structure": {"cell": {"a": 6.564, "c": 6.4}, "sites": [["Pt", "4a", 0, 0, 0], ["Sn", "4a", 0, 0, 0.4945], ["O", "8b", 0, 0.3073, 0.0001], ["O", "8b", 0, 0.309, 0.4929]], "relaxed_in": "r²SCAN", "starting_structure": "a calculated one, made by putting other elements into a structure from the Materials Project or the Crystallography Open Database and relaxing it with the learned potential PET-OMat"}, "values": {"largest_r_pm_per_V": 4.15, "largest_n3r_pm_per_V": 71.2, "largest_n3r_over_the_permittivity_along_the_field_pm_per_V": 6.29, "of_the_largest_r": {"light_polarised": "at θ = 40° from z, at any φ", "field": "at θ = 49° from z and at the light's φ", "electrons_part_pm_per_V": 4.06, "ions_part_pm_per_V": 0.09, "clamped_permittivity_along_the_field": 11.6, "vibrations_that_give_most": [{"frequency_cm-1": 118, "part_pm_per_V": 0.53, "kinetic_energy": "47% on Sn, 30% on Pt and 24% on O"}, {"frequency_cm-1": 576, "part_pm_per_V": -0.34, "kinetic_energy": "91% on O"}, {"frequency_cm-1": 688, "part_pm_per_V": -0.31, "kinetic_energy": "93% on O"}]}, "of_the_largest_n3r_over_the_permittivity": {"light_polarised": "at θ = 32° from z, at any φ", "field": "at θ = 35° from z and at the light's φ", "refractive_index": 2.591, "r_pm_per_V": 4.01, "electrons_part_pm_per_V": 4.11, "ions_part_pm_per_V": -0.09, "clamped_permittivity_along_the_field": 11.1, "vibrations_that_give_most": [{"frequency_cm-1": 576, "part_pm_per_V": -0.47, "kinetic_energy": "91% on O"}, {"frequency_cm-1": 118, "part_pm_per_V": 0.37, "kinetic_energy": "47% on Sn, 30% on Pt and 24% on O"}]}, "r_pm_per_V": {"r33": -3.29, "r51": -3.18, "r13": -1.91}, "electrons_parts_pm_per_V": {"r33": -3.62, "r51": -2.56, "r13": -2.81}, "ions_parts_pm_per_V": {"r33": 0.33, "r51": -0.62, "r13": 0.9}, "refractive_indices_for_light_polarised": {"across c": 2.507, "along c": 2.627}}, "ground_state": {"method": "r²SCAN", "program": "dft", "energy_above_hull_meV_per_atom": 18, "magnetic_order": "none"}, "notes_on_the_results": {"notes": ["The electrons' response keeps r²SCAN's own gap, which is about 1.4 eV on its k-mesh, though a mesh can miss the band edges. The cell is clamped, as above its acoustic resonances, so the part that a piezoelectric strain adds is left out.", "The product n³r is largest for about the same light and field as r."]}, "run_times": {"this_property": ["r²SCAN DFPT Raman tensors and χ⁽²⁾ with their ground state (12 atoms, 4×4×4 k-mesh, further k-points of its own for the field's response): 1.7 min on 16 vCPUs (AMD EPYC).", "r²SCAN DFPT Γ-point phonons, permittivity and Born charges with their ground state (12 atoms, 192 k-points, further k-points of its own for the field's response): 52 s on 16 vCPUs (AMD EPYC).", "Together these used 42 vCPU-minutes."]}}